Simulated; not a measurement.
{"formula": "CsCl3", "space_group": "R-3m", "property": "band gap", "method": {"name": "HSE06, without phonons or spin–orbit coupling, but for the values that name the coupling", "program": "dft", "known_error": "In our tests on 150 semiconductors to which it gave 1 to 4 eV, HSE06 missed the measured gap by 0.3 eV on average, and was up to about 1 eV too narrow in ionic ones."}, "notes": ["HSE06's band edges were sought on its k-mesh, at points where the ground state's bands lie at or near their edges, and where its own levels pointed to a narrower gap. So a place that symmetry doesn't fix is usually taken from those bands, and is only rough.", "Coordinates of k are in the reciprocal axes of the conventional cell.", "The remaining notes are on the crystal's structure and ground state.", "DFT overbinds the Cl₃⁻ ion. In our test of the free ion, Cl⁻ and Cl₂ bind by 1.07 eV in CCSD(T), but by 1.50 in r²SCAN and 1.29 in HSE06. So a crystal that holds it can seem more stable than it is, by about that difference for each ion. In our tests on three salts of Br₃⁻ and I₃⁻, which are measured from the solid halogens, r²SCAN and HSE06 differed by under 0.1 eV, against 0.6 to 0.7 for those of F₃⁻."], "values": {"band_gap_eV": 3.81, "gap_type": "indirect", "valence_top_at": "zone-boundary point k = (0, 0.5, 1)", "conduction_bottom_at": "near k = (0, 0.01, 0.58)", "least_direct_gap_eV": 3.95, "least_direct_gap_at": "near k = (0.02, 0.27, 0.6)", "band_gap_with_spin_orbit_eV": 3.81}, "structure": {"cell": {"a": 6.096, "c": 11.419}, "sites": [["Cs", "3a", 0, 0, 0], ["Cl", "3b", 0, 0, 0.5], ["Cl", "6c", 0, 0, 0.2986]], "relaxed_in": "r²SCAN+rVV10", "starting_structure": "a calculated one from the Open Quantum Materials Database"}, "ground_state": {"method": "r²SCAN+rVV10", "program": "dft", "energy_above_hull_meV_per_atom": 0, "band_gap_eV": 2.77, "magnetic_order": "none"}, "notes_on_the_results": {"notes": ["Spin–orbit coupling doesn't change the gap in r²SCAN on this structure, and so is taken not to change HSE06's.", "The remaining notes are on the crystal's structure and ground state.", "The crystal's relaxation began in space group P-1 with 4 atoms in the primitive cell, and ended within 0.03 Å of the higher symmetry of space group R-3m."]}, "run_times": {"this_property": ["HSE06 single point with band energies (4 atoms, 80 k-points, bands at 12 k-points): 20 s on 16 vCPUs (Intel Xeon).", "r²SCAN single point, 2 runs (4 atoms): 7 s (80 k-points) and 15 s (324 k-points) on 4 vCPUs (Intel Xeon).", "r²SCAN single point with band energies, 4 runs (4 atoms, 80 k-points): from 9 s (bands at 90 k-points) to 13 s (bands at 279 k-points) on 4 vCPUs (Intel Xeon), summing to 42 s.", "r²SCAN+SOC single point with band energies (4 atoms, 80 k-points, with a search for the band edges over many further k-points): 9 s on 16 vCPUs (Intel Xeon).", "Together these used 12 vCPU-minutes.", "Of these, the runs added for a study of the band edges with spin–orbit coupling (methods run: r²SCAN, r²SCAN+SOC) used 6.7 vCPU-minutes.", "A calculation may also rest on runs that weren't added for it."]}}